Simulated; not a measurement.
{"formula": "Hf2Mn3Si", "space_group": "C2/m", "property": "magnetocrystalline anisotropy and orbital moments", "method": {"name": "r²SCAN with spin–orbit coupling, in the projected form, by second variation, summed by tetrahedra, without the spins' canting", "program": "dft", "known_error": "On 20 ferromagnetic metals in our tests, given their measured structures and orders, it had the measured easy direction for 16 and the anisotropy constant within a factor of two for 10, but another order can reverse its sign. r²SCAN has no unique form for spins that can tilt. On 60 random magnets with small cells, in the DFT code but with smearing, older PAW data and coarser k-meshes, the spin–orbit part in its multicollinear form, which we trust less, differed from the projected form's by a median of 21%, and had the other sign for 6."}, "notes": ["The anisotropy field is 2K/M, the magnetic hardness is √(K/μ₀M²), and the bound on the energy product is for a coercivity as large as that field.", "With so heavy an element, second variation can be a third off a self-consistent result.", "The anisotropy is for 0 K, and includes the dipolar energy. We haven't tested the orbital moments against measurements.", "The remaining notes are on the crystal's structure and ground state.", "r²SCAN can give a metal moments that are too large, or that the real one lacks, and can choose the wrong order."], "caution": "The crystal's structure or ground state is in some doubt; see the notes after the results.", "values": {"anisotropy_constant_MJ_per_m3": 3.56, "anisotropy_energy_meV_per_magnetic_atom": 0.67, "easy_axis": "[0.47 0 1]", "hard_axis": "[4 0 −3]", "direction_is_clear_of_the_k_point_error": true, "anisotropy_field_T": 43, "magnetic_hardness_parameter": 10.14, "bound_on_the_energy_product_kJ_per_m3": 9, "spin_magnetisation_T": 0.21, "orbital_moments_μB": {"spins along [0.47 0 1]": {"Hf": -0.034, "Mn1": -0.012, "Mn2": -0.011}, "spins along b": {"Hf": -0.035, "Mn1": -0.008, "Mn2": 0.001}}}, "structure": {"cell": {"a": 8.543, "b": 5.103, "c": 5.025, "beta": 124.39}, "sites": [["Hf", "4i", 0.3774, 0, 0.6285], ["Mn", "2a", 0, 0, 0], ["Mn", "4e", 0.25, 0.25, 0], ["Si", "2c", 0, 0, 0.5]], "relaxed_in": "r²SCAN", "starting_structure": "a calculated one from the Alexandria database"}, "ground_state": {"method": "r²SCAN", "program": "dft", "energy_above_hull_meV_per_atom": 60, "magnetic_order": "ferrimagnetic"}, "notes_on_the_results": {"notes": ["In the calculated order, spins are opposed in all of the Mn1–Mn2 pairs at 2.49 Å and in none of the Mn2–Mn2 pairs at 2.55 Å. An element's sites are numbered as they come in the structure. The real crystal's pattern can be another.", "Spin–orbit coupling is added to the collinear state by second variation. In r²SCAN the spin moments within atomic spheres are Hf −0.26, Mn1 −2.72, Mn2 2.60 μB.", "The easiest direction is [0.47 0 1]. Spins along b cost 0.67 meV per magnetic atom more, and along [4 0 −3], the hardest, 1.21. The barrier between the first two is K = 3.56 MJ/m³, to within about 0.19 from the k-points and how they are summed.", "In meV per magnetic atom, the energy along b less that along [0.47 0 1] is made of +0.67 from spin–orbit coupling in second variation with smearing, +0.02 from removing the smearing and −0.02 from the dipolar fields between the atoms (without a sample's shape). Half the change in each element's spin–orbit energy is Hf +0.62, Mn +0.03, Si +0.00. That splits what two elements cause together equally between them, and would add up to the first part if second order were exact.", "Orbital moments are means over a site's atoms, projected on orthogonalised (Löwdin) atomic orbitals, in second variation, and positive where parallel to the atom's spin.", "The dipolar part is summed over the spin density of the run without spin–orbit coupling. It leaves out each atom's field on itself, taking an atom to be all the points that lie nearest to it.", "In its projected form, r²SCAN sees the spin density only along the direction that is being tested, so a tilt of the spins away from that direction has no exchange field. Symmetry lets the spins cant when they lie along some of these directions. The projected form leaves out the energy of that canting, which can exceed the whole anisotropy, and reverse its sign.", "The finest k-mesh has 3,456 points. The directions' energies are summed on it by tetrahedra, which have no smearing but converge more slowly with the k-mesh. The density, the spin and orbital moments and the elements' shares have a Gaussian smearing of 0.1 eV. The PAW data and the cutoff, of 528 eV, are the defaults of the DFT code.", "The remaining notes are on the crystal's structure and ground state.", "Another structure of this formula, one built by analogy with a form of Hf₂Fe₃Si, in space group P6_3/mmc, lies 10 meV per atom below the crystal."]}, "run_times": {"this_property": ["r²SCAN single point (6 atoms, 432 k-points, spin-polarised): 20 s on 4 vCPUs (Intel Xeon).", "NumPy and SciPy, dipolar sum over the spin density: 2 s on 4 vCPUs (Intel Xeon).", "r²SCAN single point with force-theorem magnetic anisotropy, continued from the converged state (6 atoms, 432 k-points, 3,456-point k-mesh for the non-self-consistent bands, spin-polarised): 4.1 min on 4 vCPUs (Intel Xeon).", "Together these used 18 vCPU-minutes."]}}